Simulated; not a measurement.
{"formula": "NaTlBaO3", "space_group": "C2/c", "property": "electric field gradients and quadrupole couplings", "method": {"name": "r²SCAN", "program": "dft", "known_error": "In our tests on 74 crystals, 83 quadrupole couplings of various elements lay typically 10% from the measured ones, and within 25% four times in five, though small ones can be far off."}, "notes": ["The gradients are for atoms at rest. Vzz is the tensor's principal value of largest size. A coupling is the size of eQVzz/h, for the isotope's tabulated quadrupole moment Q (Stone, IAEA, INDC(NDS)-0833, 2021). A site's number counts its element's sites in the structure's order.", "Spin–orbit coupling is left out, which can move the gradients at and beside Tl. In our tests it moved some heavy elements' by next to nothing, and Bi's in Bi₂Se₃ by over half.", "We haven't compared a gradient at Tl with measurement, so the known error doesn't cover it.", "The remaining notes are on the crystal's structure and ground state.", "The gap in r²SCAN is typically 20 to 30% too narrow, by our tests."], "caution": "Some of these results are doubtful; see the notes after them.", "values": {"sites": {"Na": {"Vzz_1e21_V_per_m2": 0.93, "asymmetry": 0.47, "Vzz_axis": "at 90° to its shortest bond (to O)", "isotope": "23Na", "quadrupole_coupling_size_MHz": 2.34, "highest_NQR_line_MHz": 1.21}, "Tl": {"Vzz_1e21_V_per_m2": 20.3, "asymmetry": 0.95}, "Ba": {"Vzz_1e21_V_per_m2": -1.63, "asymmetry": 0.47, "isotope": "137Ba", "quadrupole_coupling_size_MHz": 9.31, "highest_NQR_line_MHz": 4.82}, "O1": {"Vzz_1e21_V_per_m2": 9.99, "asymmetry": 0.13, "isotope": "17O", "quadrupole_coupling_size_MHz": 6.18, "highest_NQR_line_MHz": 1.85}, "O2": {"Vzz_1e21_V_per_m2": -6.41, "asymmetry": 0.6, "isotope": "17O", "quadrupole_coupling_size_MHz": 3.97, "highest_NQR_line_MHz": 1.12}}}, "structure": {"cell": {"a": 5.832, "b": 11.753, "c": 5.885, "beta": 104.46}, "sites": [["Na", "4e", 0, 0.0616, 0.25], ["Tl", "4e", 0, 0.4391, 0.25], ["Ba", "4e", 0, 0.7536, 0.25], ["O", "4e", 0, 0.2566, 0.25], ["O", "8f", 0.2345, 0.4373, 0.99]], "relaxed_in": "r²SCAN", "starting_structure": "a calculated one from the Alexandria database"}, "ground_state": {"method": "r²SCAN", "program": "dft", "energy_above_hull_meV_per_atom": 0, "magnetic_order": "none"}, "notes_on_the_results": {"notes": ["Where the asymmetry is near 1, Vzz's sign and axis say little."]}, "run_times": {"this_property": ["r²SCAN single point with electric field gradients (12 atoms, 240 k-points): 32 s on 4 vCPUs (Intel Xeon)."]}}